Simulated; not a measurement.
{"formula": "FeOCl", "space_group": "Pmmn", "property": "relaxed structure and ground state", "method": {"name": "r²SCAN+U+rVV10 (U = 2.5 eV on Fe)", "program": "dft", "in_general": "The crystal is relaxed with density functional theory in a plane-wave PAW code, using r²SCAN+U+rVV10, with spin. That is r²SCAN, a meta-GGA functional, with the nonlocal rVV10 term for dispersion forces and Dudarev's U of 1.4 eV on Ti, 1 eV on V, 1 eV on Cr, 1.7 eV on Mn, 2.5 eV on Fe, 2.3 eV on Co, 2.4 eV on Ni, 2.7 eV on Mo and 3 eV on W. DFT starts from a learned potential's guess (PET-MAD or PET-OMat) where that lies near the starting structure, and from the starting structure too where the guess goes far. A few collinear magnetic orders are tried wherever a moment survives, and the relaxation keeps the starting symmetry unless such an order, or an order of the orbitals, lowers it. All this is at 0 K, for perfectly ordered crystals, without zero-point energy or spin–orbit coupling. Each U acts on the metal's d orbitals, made orthogonal to its neighbours' orbitals. Shinagawa et al. fitted the values to oxides' enthalpies and cathodes' voltages (2026, arXiv:2611.35542), and we refitted V's and Fe's to measured enthalpies, since theirs act on other orbitals and are too strong on these. With a U the d electrons can settle in several states. So where a magnetic ion's electrons have a choice of orbitals, or a magnet has little or no gap, the DFT code searches for the lowest state within the cell. Where its orbitals have less symmetry than the crystal, the atoms are free to follow. Bonding puts some charge into orbitals that are formally empty, most often under 0.4 of an electron for each orbital and spin, but up to about 0.75 in those that point at the anions around trivalent or tetravalent Mn or Ni. So a d shell's printed occupations add up to more than its ion's count, by about 0.3 for a divalent ion in an oxide, 1 for a trivalent one, 2 for a tetravalent one, and 2 to 4.5 where it is formally empty.", "caveats": ["The reference energies of O₂, F₂, Cl₂ and each metal with a U, and most values of U, were fitted to measured formation enthalpies, which may have included this crystal's.", "Iron's U was chosen here to suit measured enthalpies, one measured voltage and the measured band gap of Fe₂O₃."]}, "structure": {"origin_choice": 2, "cell": {"a": 3.297, "b": 3.779, "c": 7.9}, "sites": [["Fe", "2a", 0.25, 0.25, 0.1155], ["O", "2b", 0.25, 0.75, 0.048], ["Cl", "2b", 0.25, 0.75, 0.668]], "relaxed_in": "r²SCAN+U+rVV10 (U = 2.5 eV on Fe)", "starting_structure": "a measured one from the Crystallography Open Database", "before_relaxation": {"space_group": "Pmmn", "origin_choice": 2, "cell": {"a": 3.302, "b": 3.78, "c": 7.917}, "sites": [["Fe", "2a", 0.25, 0.25, 0.1157], ["O", "2b", 0.25, 0.75, 0.0483], ["Cl", "2b", 0.25, 0.75, 0.67]]}}, "values": {"volume_Å3_per_atom": 16.41, "density_g_per_cm3": 3.62, "formation_energy_eV_per_atom": -1.421, "band_gap_eV": 2.14, "least_direct_gap_eV": 2.16, "magnetic_order": "antiferromagnetic", "net_spin_moment_μB_per_formula_unit": 0.0, "largest_atomic_spin_moment_μB": 3.89}, "measured": ["Measured at an unlisted temperature: a = 3.302 Å, b = 3.780 Å and c = 7.917 Å (Lind, Acta Crystallographica B 26, 1058, 1970; COD 2106381). The relaxed volume is 0.4% smaller. In the measured cell, the relaxed fractional coordinates put every atom within 0.02 Å of its measured place."], "notes_on_the_results": {"notes": ["Relaxed FeOCl: space group Pmmn, 6 atoms in the primitive cell, 16.41 Å³ per atom, 3.62 g/cm³", "Neighbours: Fe has 4 O (2 at 1.96 and 2 at 2.09 Å) and 2 Cl at 2.38 Å [FeO₄Cl₂ octahedron, angles 80 to 104°]. O has 4 Fe (2 at 1.96 and 2 at 2.09 Å). Cl has 2 Fe at 2.38 Å (88° apart). The shortest Fe–Fe distance is 3.10 Å.", "The strongest bonds, judged by their lengths, form layers, and the shortest contact between those is Cl–Cl at 3.65 Å.", "Formation energy: −1.421 eV per atom, from Fe's fitted energy, O₂'s fitted energy and Cl₂'s fitted energy.", "Magnetism: antiferromagnetic, with no net moment. Spins are opposed in half of the Fe–Fe pairs at 3.10 Å and in none at 3.30 Å. The spins form alternating (012) layers, 2.7 Å apart. The pairs that O bridges at over 140° are Fe–O–Fe at 3.78 Å (148°), all opposed. The moments within atomic spheres, whose radii are about 0.4 of each atom's shortest bond and so grow with it, are Fe ±3.89, O ±0.18, Cl ±0.18 μB.", "This is the lowest state found from nine collinear starts. On the structure relaxed from parallel spins, rougher runs with fewer k-points give the states these energies in meV per Fe, by the share of Fe–Fe pairs that are opposed: this order (half at 3.10 Å, none at 3.28 Å, all at 3.85 Å, none at 6.57 Å and half at 6.59 Å), −104; half at 3.10 Å, all at 3.28 Å, all at 3.85 Å, none at 6.57 Å and half at 6.59 Å, −100; 1/4 at 3.10 Å, half at 3.28 Å, half at 3.85 Å, all at 6.57 Å and 3/4 at 6.59 Å, −58; half at 3.10 Å, all at 3.28 Å, none at 3.85 Å, none at 6.57 Å and half at 6.59 Å, −14.3; parallel, 0. With each relaxed and with the full k-points, this state lies 112 meV per Fe below parallel spins. The list leaves out further states, from −11.0 up.", "This order strains the crystal by up to 0.3%, which is averaged out in the structure above.", "Occupations of the d shells' natural orbitals, out of 1 for each spin, with U = 2.5 eV on Fe: Fe, majority 1.00 × 2, 0.99 × 3 and minority 0.28 × 2, 0.13, 0.08, 0.07.", "Band gap (r²SCAN+U+rVV10): 2.14 eV, indirect. The least direct gap is 2.16 eV. That is in the zone of the magnetic cell, which is twice as large as the crystal's primitive cell and folds its bands."]}, "run_times": {"this_calculation": ["r²SCAN+U+rVV10 single point, 13 runs: from 5 s (6 atoms, 60 k-points, light settings) to 74 s (24 atoms, 16 k-points, spin-polarised, light settings) on 4 vCPUs, summing to 4.9 min.", "r²SCAN+U+rVV10 relaxation, 2 runs (6 atoms, 80 k-points, spin-polarised): 25 s (2 steps) and 2.2 min (11 steps) on 4 vCPUs (Intel Xeon).", "r²SCAN+U+rVV10 relaxation, 3 runs (spin-polarised): from 13 s (6 atoms, 360 k-points, 2 steps) to 60 s (12 atoms, 192 k-points, 2 steps) on 16 vCPUs (Intel Xeon), summing to 1.9 min.", "r²SCAN+U+rVV10 single point with band energies, 2 runs (12 atoms, 192 k-points, spin-polarised): 12 s (bands at 21 k-points) and 18 s (bands at 104 k-points) on 16 vCPUs (AMD EPYC).", "Together these used 69 vCPU-minutes."]}}